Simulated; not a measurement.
{"formula": "NaCdAs", "space_group": "Pnma", "property": "point defect", "of": {"defect": "Na vacancy"}, "method": {"name": "r²SCAN supercell at one k-point, searched from several starting structures in PBEsol, corrected for its size, and set against HSE06's band edges", "program": "VASP 6.6.1, with our DFT code for the band edges and the permittivity, and pydefect 0.10.1 for the correction", "known_error": "This sort of defect wasn't checked systematically, but donors' levels deeper than 0.1 eV were 0.4 eV from measured ones on average, and anion vacancies' 0.6 eV; formation energies were 0.5 eV off for Schottky and Frenkel pairs, nearly all in halides, and a like calculation of neutral oxygen vacancies was 0.8 eV off; those tests had no host whose gap r²SCAN closes."}, "notes": ["Aligned by the mean electrostatic potential, HSE06's valence-band top lies 0.16 eV below r²SCAN's, and its conduction-band bottom 0.01 eV below r²SCAN's, whose gap is 0.08 eV with the supercell's settings. Unless it is said below, a deep level stays put while those edges move, so its depth changes by that edge's shift."], "caution": "Some of these results are doubtful; see the notes after them.", "values": {"host_band_gap_eV": 0.23, "stable_charges": [0, -1], "transition_levels": [{"charges": "0/-1", "above_valence_band_eV": 0.02, "below_conduction_band_eV": 0.22, "kind": "shallow acceptor"}], "formation_energy_with_fermi_level_at_valence_band_top_eV": {"0": 0.64, "-1": 0.66}, "formation_energy_with_fermi_level_in_mid_gap_eV": 0.55, "growth_for_these_energies": {"favours_the_defect": "most", "chemical_potentials_from_elements_at_0_K_eV": {"Na": -1.17}, "in_equilibrium_with": ["solid NaCd₄As₃ from the Materials Project", "solid CdAs₂ from the Materials Project"]}, "opposite_growth": {"chemical_potentials_from_elements_at_0_K_eV": {"Na": -0.37}, "in_equilibrium_with": ["solid Na₃As from the Materials Project", "solid Na₂Cd₁₁ from the Materials Project"], "adds_to_formation_energy_eV": 0.8}}, "structure": {"cell": {"a": 7.549, "b": 4.461, "c": 8.071}, "sites": [["Na", "4c", 0.018, 0.25, 0.1741], ["Cd", "4c", 0.1507, 0.25, 0.5749], ["As", "4c", 0.2782, 0.25, 0.8912]], "relaxed_in": "r²SCAN", "starting_structure": "a measured one from the Crystallography Open Database"}, "ground_state": {"method": "r²SCAN", "program": "our DFT code", "energy_above_hull_meV_per_atom": 0, "magnetic_order": "none"}, "notes_on_the_results": {"notes": ["Charges from +1 to −1 were calculated, in a supercell of 48 atoms whose images lie 11.1 Å apart. There, at one mean-value k-point, away from Γ, VASP relaxed seven defect structures with PBEsol, and then, with r²SCAN, the best at each charge that the defect held. A relaxation stops, often at its first step in the second functional, once it is predicted to gain under 4 meV more in the first or 8 meV in the second, and that gain is counted. One that runs out of steps may have up to 50 meV left. The size correction (after Kumagai and Oba) uses a static permittivity of 22, from our DFT code's perturbation theory with r²SCAN. That functional gives this crystal a direct gap of only 0.09 eV, so the permittivity is a rough one, from a coarse k-mesh that avoids the points of high symmetry.", "The level (0/−1) is shallow: no deeper state of its hole was found by a search that began in PBEsol, and a hydrogen-like model with a calculated band mass of 0.67 free-electron masses binds it by roughly 0.019 eV.", "At a charge of −1, its 5 nearest As (at first 3.01 to 3.23 Å away) move about 0.05 Å outwards, its 6 nearest Cd (at first 3.27 to 3.45 Å away) move about 0.1 Å inwards, and its 2 nearest Na (at first 3.60 Å away) move about 0.1 Å inwards.", "The remaining notes are on the crystal's structure and ground state.", "Learned potentials relaxed some other structures of this formula and put them higher, and DFT didn't calculate them, so one may still be lower.", "In r²SCAN, a gap as narrow as this crystal's is often half the real one, or less."]}, "run_times": {"this_property": ["Our DFT code, r²SCAN single point (12 atoms, 45 k-points): 13 s on 4 vCPUs (AMD EPYC).", "Our DFT code, HSE06 single point (12 atoms, 54 k-points): 41 s on 16 vCPUs (AMD EPYC).", "Our DFT code, HSE06 single point with band energies, 2 runs (12 atoms, 54 k-points, bands at 4 k-points): 80 to 98 s each on 16 vCPUs (AMD EPYC).", "Our DFT code, r²SCAN single point with band energies (12 atoms, 72 k-points, bands at 4 k-points): 19 s on 4 vCPUs (Intel Xeon).", "Our DFT code, r²SCAN DFPT permittivity and Born charges with their ground state (12 atoms, 45 k-points): 3.4 min on 16 vCPUs (AMD EPYC).", "Our DFT code, r²SCAN DFPT Γ-point phonons with their ground state (12 atoms, 45 k-points): 11 min on 16 vCPUs (AMD EPYC).", "pydefect, finite-size charge corrections, 6 runs: 2 to 3 s each on 4 vCPUs (Intel Xeon), summing to 13 s.", "Its runs, timed or not, include those on the perfect crystal, and any on an element, but not those behind its hull of competing phases."]}}